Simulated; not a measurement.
{"formula": "BaMgAl", "space_group": "Pnma", "property": "relaxed structure and formation energy", "method": {"name": "r²SCAN", "program": "dft", "known_error": "On alloys and other crystals with few anions or none in our tests, it missed measured formation enthalpies by 0.05 eV per atom and volumes by 1.5% on average. Its competing phases and elements may have used any of our builds. Put on one zero, their energies agreed within 0.13 meV per atom in nine of ten, but about one magnetic run in fifty ended in another state."}, "notes": ["A learned potential took the relaxation's first steps, and DFT finished it. No distortion of lower symmetry was looked for, except any that an order of spins or orbitals brings, so the crystal may be unstable against one.", "The hull is built from a list of measured and predicted phases of these elements, in the same method. Most of those were relaxed by a learned potential and then loosely by DFT, which in a few left the potential's cell as it was.", "The states at the Fermi level are averaged over about 0.1 eV.", "The formation energy is relative to bcc Ba, hcp Mg and fcc Al.", "Our list of phases has no other structure of this formula, so none was compared."], "values": {"formation_energy_eV_per_atom": -0.142, "energy_above_hull_meV_per_atom": 65, "cohesive_energy_eV_per_atom": 2.59, "band_gap_eV": 0.0, "states_at_fermi_level_per_eV_per_atom": 0.99, "unenhanced_sommerfeld_coefficient_mJ_per_K2_per_mol_of_atoms": 2.34, "density_g_per_cm3": 3.34, "volume_Å3_per_atom": 31.26, "magnetic_order": "none", "dimensions_of_bonding": 3, "is_polar": false, "nearest_neighbours_Å": {"Mg–Al": 2.97, "Ba–Mg": 3.54}, "neighbours": {"Ba": "6 Mg at 3.54 to 4.03 Å, 6 Al (2 at 3.55, 1 at 3.58 and 3 at 3.84 Å) and 2 Ba at 3.98 Å", "Mg": "4 Al (1 at 2.97, 1 at 2.99 and 2 at 3.02 Å), 6 Ba at 3.54 to 4.03 Å and 2 Mg at 4.00 Å", "Al": "4 Mg (1 at 2.97, 1 at 2.99 and 2 at 3.02 Å) and 6 Ba (2 at 3.55, 1 at 3.58 and 3 at 3.84 Å)"}, "lowest_mixture_of_other_formulas": [{"formula": "Ba6Mg23", "space_group": "Fm-3m", "share_of_atoms": 0.42, "formation_energy_eV_per_atom": -0.084, "structure_is_from": "the Materials Project"}, {"formula": "Ba7Al10", "space_group": "R-3m", "share_of_atoms": 0.345, "formation_energy_eV_per_atom": -0.299, "structure_is_from": "the Materials Project"}, {"formula": "Ba4Al5", "space_group": "P6_3/mmc", "share_of_atoms": 0.235, "formation_energy_eV_per_atom": -0.292, "structure_is_from": "the Materials Project"}], "energy_above_that_mixture_meV_per_atom": 65}, "structure": {"cell": {"a": 8.693, "b": 5.201, "c": 8.299}, "sites": [["Ba", "4c", 0.0016, 0.25, 0.1815], ["Mg", "4c", 0.1569, 0.25, 0.5809], ["Al", "4c", 0.3134, 0.25, 0.8997]], "relaxed_in": "r²SCAN", "before_relaxation": {"source": "a calculated one from the Alexandria database", "space_group": "Pnma", "cell": {"a": 8.627, "b": 5.241, "c": 8.348}, "sites": [["Ba", "4c", 0.0046, 0.25, 0.1898], ["Mg", "4c", 0.1675, 0.25, 0.5847], ["Al", "4c", 0.3154, 0.25, 0.9077]]}}, "notes_on_the_results": {"notes": ["No lower state came from starting with parallel or opposed spins."]}, "run_times": {"relaxation_and_ground_state": ["The learned potential PET-MAD, first guess at the structure, which DFT may not use (12 atoms): 14 s on 4 vCPUs (AMD EPYC).", "r²SCAN single point, 9 runs (12 atoms): from 12 s (108 k-points, light settings) to 58 s (90 k-points, spin-polarised, light settings) on 4 vCPUs (Intel Xeon), summing to 4.4 min.", "r²SCAN single point, 3 runs (spin-polarised, light settings): from 14 s (24 atoms, 48 k-points) to 25 s (12 atoms, 90 k-points) on 16 vCPUs, summing to 53 s.", "r²SCAN relaxation (12 atoms, 120 k-points, 5 steps): 8 s on 16 vCPUs (AMD EPYC).", "r²SCAN single point with band energies (12 atoms, 128 k-points, bands at 116 k-points): 13 s on 16 vCPUs (Intel Xeon).", "Together these used 38 vCPU-minutes."]}}